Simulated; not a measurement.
{"formula": "Pd2PbBi", "space_group": "Cm", "property": "optical response and colour of a metal", "method": {"name": "r²SCAN", "program": "dft", "known_error": "In our tests on 21 metals, its reflectance near 633 nm missed the measured one by 4 percentage points in the median, but by 19 to 28 in copper, TiN and AuAl₂, and in an earlier test by 38 in VN."}, "notes": ["The spectrum is that of independent particles, without local fields or spin–orbit coupling. The free electrons' damping isn't calculated, but taken as 0.1 eV. The transitions between bands are smeared by 0.1 eV, and their lifetimes, which would smooth peaks and dips, are left out.", "A reflectance is a flat surface's at normal incidence, and the colour is that of its mirror reflection in daylight. They and ε are means over polarisations. The film is free-standing and has that mean ε, and the sunlight is AM1.5G. The sphere is far smaller than the wavelength, and a value for a range is a mean over photon energy.", "The lowest plasmon is taken as the first energy at which ε₁ rises through zero with an ε₂ under 2, or under 5 if that zero is sharp. The strongest peak of energy loss can lie far higher. Over 8 eV ε₁ often grazes zero, so the plasmon can be many eV wide, and another zero could have counted. Its energy hasn't been tested against measurement."], "caution": "The crystal's structure or ground state is in some doubt; see the notes after the results.", "values": {"unscreened_plasma_energy_of_free_electrons_eV": 4.09, "least_unscreened_plasma_energy_over_polarisations_eV": 3.43, "polarisation_of_plasmon_and_onset": "in the direction in which the crystal conducts best", "lowest_plasmon_eV": 10.76, "interband_onset_eV": null, "reflectance_percent": {"450 nm": 62, "550 nm": 64, "633 nm": 65, "650 nm": 66}, "permittivity_at_633_nm": {"ε1": -9.8, "ε2": 25}, "interband_ε2": {"0.5 eV": 118, "0.75 eV": 76, "1 eV": 54, "1.25 eV": 40, "1.5 eV": 34, "2 eV": 24, "3 eV": 13, "5 eV": 7.2}, "plasmonic_quality_−ε1/ε2_at_633_nm": 0.39, "colour_CIELAB": {"L*": 84, "a*": 0, "b*": 2, "C*": 2}, "sunlight_absorbed_by_an_opaque_piece_percent": 33, "daylight_through_a_10_nm_film_percent": 18, "width_of_hyperbolic_range_eV": 0.0, "absorption_of_a_small_sphere_in_water_um2_per_um3": {"400 to 700 nm": 14, "700 to 1350 nm": 3.6}, "mean_interband_ε2_from_800_to_2500_nm": 59}, "structure": {"cell": {"a": 7.271, "b": 8.727, "c": 5.625, "beta": 108.38}, "sites": [["Pd", "2a", 0, 0, 0], ["Pd", "2a", 0.4081, 0, 0.9884], ["Pd", "4b", 0.0466, 0.2566, 0.3382], ["Pb", "2a", 0.3189, 0, 0.4573], ["Pb", "2a", 0.8335, 0, 0.455], ["Bi", "4b", 0.1814, 0.2751, 0.8926]], "relaxed_in": "r²SCAN", "starting_structure": "a calculated one from the Materials Project"}, "ground_state": {"method": "r²SCAN", "program": "dft", "energy_above_hull_meV_per_atom": 15, "magnetic_order": "none"}, "notes_on_the_results": {"notes": ["The free electrons' plasma energy is 4.09 eV (4.5 along b, 4.2 at 13° from a and 3.4 at 31° from c). The plasmon is given for light polarised in the direction in which the crystal conducts best. With the transitions between bands, the lowest plasmon lies at 10.76 eV, where that polarisation's ε₁ rises through zero and ε₂, with the free electrons' part, is 1.5.", "For light polarised in the direction in which the crystal conducts best, the ε₂ of the transitions between bands is already over 1 at 0.3 eV, the lowest energy that is looked at, so no onset is given. A clear window, in which it stays under 1 just above the plasmon, is looked for only where the plasmon lies under 5 eV.", "At 633 nm, depending on the polarisation, the reflectance runs from 63 to 69%, a contrast of 6 points.", "The absorption of a small sphere of it in water has no strong, clear peak between 0.5 and 5 eV, but rises to 75 μm² per μm³ by 5 eV. The sphere's plasmon needs ε₁ near −3.5 and a small ε₂.", "The remaining notes are on the crystal's structure and ground state.", "The crystal lies 15 meV per atom above another structure of this formula, one built by analogy with a form of Pd₂SnBi, in space group Pmmn."]}, "run_times": {"this_property": ["r²SCAN single point with independent-particle optics (8 atoms, 384 k-points, 69 empty bands): 33 min on 16 vCPUs (AMD EPYC)."]}}